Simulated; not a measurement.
{"film": "amorphous InGaZnO₄ of low density (5.24 g/cm³)", "defect": "one added H", "method": "Plane-wave PAW DFT in VASP 6.6.1, with the potentials In_d, Ga_d_GW, Zn, O and H, at 450 eV, in a periodic amorphous cell of about 72 metal atoms, made self-consistent at the one k-point (¼, ¼, ¼). Each run begins with a rough one in PBEsol, which in a charged cell gives a BRMIX warning, as it starts from neutral atoms. Every run is a single point at a structure that r²SCAN relaxed in our DFT code, in a cell that a learned potential had quenched. A defect's structure is a minimum from a search about one site. It needn't be the lowest there, nor its charge the stable one. The cell has one defect for about 100 O, and a uniform background cancels any charge. Its O are matched to the perfect film's by the least movement, which also names any vacant site, and a distance from the defect is from the nearest of that site and its H. r²SCAN and LAK are meta-GGAs, and HSE06 is a screened hybrid. A quadrupole coupling, as NMR sees it, is C_Q = eQV_zz/h, where V_zz is the largest principal value in size of the electric field gradient at the nucleus, with the atoms at rest and no spin. η is that tensor's asymmetry, from 0 to 1, and near 1 the sign of C_Q means little. Q is 2.85783 for ²H, −25.58 for ¹⁷O, 772 for ¹¹⁵In, 107 for ⁷¹Ga and 122 for ⁶⁷Zn, in mb (Pyykkö, Mol. Phys. 116, 1328, 2018), the last good to 8%. The cores are frozen, so their polarisation is left out. The atoms described are any H, any hydroxyl's O, the nearest metal to any H on metal and, where electrons are trapped, the nearby metal or pair of metals whose spheres gain most s electrons in r²SCAN. Beside an H, those must also match the metals that hold the electrons in our DFT code. If that leaves no O or no metal, the most changed one is added, which is that within 4 Å whose 1s level the defect moves most, up or down. In, Ga and Zn count as bonded to O within 2.65, 2.35 and 2.5 Å, and to H within 2.45, 2.2 and 2.25, and H to O within 1.3.", "film's_making": "The film is modelled by 8 cubic, periodic and stoichiometric cells of 168 atoms, with no surface and no hydrogen of their own. A learned potential cooled each from a melt, at 10 K/ps from 1,900 to 700 K, in a swollen box that it then released, which left it less dense, with wider voids. r²SCAN relaxed the cells to zero pressure, though a cube keeps a shear stress of about 1 GPa, and aged them: it put a vacancy (neutral, and +2) or a proton at each O, or a hydride beside each metal atom, relaxed, undid that and relaxed again, and kept any form that was over 0.04 eV lower with no O–O or metal–metal bond. A wider search can still find lower ones. A sputtered or ALD film isn't made so, and its structure may differ.", "known_errors": "Against PySCF's r²SCAN with all electrons in 11 small molecules, the gradients at In, Ga and Zn were on average 10 to 12% too small with the usual potentials, and 2 to 4% with semicore ones, which free the next s and p shells. With either they were about 4% too small at O, and 3% too large at H. In four cells of amorphous InGaZnO₄, semicore potentials raised In's by 10%, Ga's by 9% and Zn's by 4%. No value here is corrected for that. In five defects' cells with the usual potentials, a cutoff of 600 eV or four k-points moved an element's in r²SCAN by under 1% on average. No larger cell was tried, and no second code has repeated a film.", "lab_check": "Against seven measured couplings of Zn, Ga and O in crystalline oxides and hydroxides, r²SCAN's median miss was 20%, which misses our bar of 15%, LAK's 20% and HSE06's 18%. r²SCAN's were 20 to 26% too small at three Ga, 43% at the one Zn, and up to 17% too large at three O. With semicore potentials, which we tried afterwards, its median miss was 18%. We found none at In or H, or in a film.", "series": "Quadrupole couplings: added H atoms in amorphous InGaZnO₄ of low density (5.24 g/cm³)", "cell": {"name": "cell 8, site 78", "atoms_with_no_defect": "In24 Ga24 Zn24 O96", "side_Å": 13.34, "film's_density_g/cm³": 5.24}, "charge": "+1", "hydrogen_is": "a hydroxyl", "atoms_within_4_Å_of_the_defect_or_described_below,_by_their_numbers_in_this_cell,_xyz_in_Å": "H 168: 0.00 0.00 0.00; O 84: -0.47 0.81 -0.25; Ga 30: -0.07 2.25 0.98; O 112: 0.36 1.14 2.42; Zn 66: 0.79 1.22 -2.30; O 78: 2.16 0.02 -1.71; O 116: -2.33 -1.51 -0.46; O 122: -0.24 -2.33 1.57; In 12: -2.75 0.73 0.38; O 147: -0.35 -0.49 -2.89; Ga 37: -1.93 -0.81 -2.11; In 15: -0.44 -0.78 2.87; O 134: 0.58 -2.87 -0.97; Zn 64: 1.32 -1.63 -2.28; Zn 50: -1.19 -3.08 0.11; O 129: -2.35 -0.03 2.34; In 6: 1.73 -2.73 1.06; O 151: -1.85 2.73 1.05; O 98: -2.93 0.79 -1.80; Ga 43: 3.54 -0.09 -0.52; O 149: 1.13 3.42 0.21; O 166: 3.33 -1.72 0.29; O 133: 3.52 1.49 0.42; O 115: -0.46 2.52 -2.87", "about_this_form": ["A wider search in r²SCAN has since found a lower form at this site and charge."], "nuclei": [{"nucleus": "²H of atom 168", "is": "a hydroxyl's H", "neighbours_(and_how_many_O_each_metal_has)": "nearest O at 0.967 and 2.70 Å; its O has Ga at 1.93 Å (4 O), In at 2.36 Å (6 O), Zn at 2.44 Å (5 O)", "C_Q_MHz": {"r²SCAN": 0.301, "LAK": 0.302, "HSE06": 0.303}, "η": {"r²SCAN": 0.02, "LAK": 0.02, "HSE06": 0.02}}, {"nucleus": "¹⁷O of atom 84", "is": "a hydroxyl's O", "neighbours_(and_how_many_O_each_metal_has)": "Ga at 1.93 Å (4 O), In at 2.36 Å (6 O), Zn at 2.44 Å (5 O); H at 0.967 Å", "from_the_defect_Å": 0.97, "in_the_perfect_film": "Ga at 1.85 Å (4 O), Zn at 1.98 Å (4 O), In at 2.17 Å (6 O)", "moved_from_there_Å": 0.1, "in_the_perfect_film_in_r²SCAN": {"C_Q_MHz": 4.57, "η": 0.4}, "C_Q_MHz": {"r²SCAN": -6.76, "LAK": -7.08, "HSE06": -6.74}, "η": {"r²SCAN": 0.29, "LAK": 0.28, "HSE06": 0.3}}, {"nucleus": "⁷¹Ga of atom 30", "is": "the most changed metal within 4 Å", "neighbours": "O at 1.85, 1.85, 1.86 and 1.93 Å; nearest metal Ga at 3.02 Å", "from_the_defect_Å": 2.45, "in_the_perfect_film": "O at 1.85, 1.87, 1.87 and 1.88 Å; nearest metal In at 2.98 Å", "moved_from_there_Å": 0.07, "in_the_perfect_film_in_r²SCAN": {"C_Q_MHz": -6.8, "η": 0.14}, "C_Q_MHz": {"r²SCAN": 20.6, "LAK": 21.1, "HSE06": 21.5}, "η": {"r²SCAN": 0.45, "LAK": 0.46, "HSE06": 0.46}}], "other_atoms_within_4_Å": {"columns": "the atom (and its neighbours), its distance from the defect in Å, C_Q in MHz in the perfect film in r²SCAN, the same here in r²SCAN, LAK and HSE06, and η here in r²SCAN", "rows": ["O 112 (InGa2) 2.70 5.82 5.76 5.29 6.02 0.44", "Zn 66 (5 O, was 4 O) 2.72 24.9 -39.5 -40.1 -41.1 0.97", "O 78 (GaZn2) 2.76 4.75 4.77 4.35 4.98 0.58", "O 116 (In2GaZn) 2.82 -2.02 2.47 2.45 2.52 0.54", "O 122 (In2Zn) 2.82 4.77 4.91 4.48 5.19 0.54", "In 12 (6 O) 2.87 222 -208 -205 -219 0.88", "O 147 (GaZn3) 2.95 -3.08 -3.40 -3.26 -3.52 0.55", "Ga 37 (4 O) 2.98 -22.0 -21.9 -22.1 -22.9 0.61", "In 15 (5 O) 3.01 -161 -159 -158 -170 0.79", "O 134 (InGaZn2) 3.08 -1.75 -1.83 -1.69 -1.82 0.93", "Zn 64 (4 O) 3.10 23.3 26.3 26.9 26.7 0.08", "Zn 50 (4 O) 3.30 -22.8 -24.5 -24.7 -25.7 0.15", "O 129 (In3) 3.32 5.19 5.50 4.98 5.81 0.42", "In 6 (6 O) 3.40 319 316 312 332 0.56", "O 151 (InGa2) 3.46 5.10 5.67 5.17 5.95 0.23", "O 98 (In3Ga) 3.53 -1.84 -2.63 -2.47 -2.77 0.67", "Ga 43 (4 O) 3.58 12.7 11.8 11.6 12.3 0.41", "O 149 (InGaZn2) 3.61 -3.17 -3.49 -3.35 -3.65 0.80", "O 166 (InGaZn) 3.76 4.69 4.68 4.36 4.86 0.70", "O 133 (Ga2Zn) 3.84 5.80 5.82 5.34 6.02 0.51", "O 115 (InGaZn) 3.85 5.12 4.60 4.05 4.90 0.69"]}, "run_times": ["r²SCAN ground state, with core levels and field gradients, in VASP, 2 runs (168 to 169 atoms): 573 to 863 s each on 16 vCPUs (AMD EPYC).", "LAK ground state, with core levels and field gradients, in VASP (169 atoms): 1,149 s on 16 vCPUs (Intel Xeon).", "HSE06 ground state, with core levels and field gradients, in VASP (169 atoms): 3,889 s on 16 vCPUs (Intel Xeon)."]}